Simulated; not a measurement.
{"material": "amorphous Nb₀.₈Ba₀.₂O₁.₆N₀.₄ on 4H-SiC", "family": "amorphous insulators on GaN and silicon carbide", "design": {"channel": "4H-SiC", "host": "Nb", "guest": "Ba", "share": 0.2, "nitrogen": 0.2}, "what": "one periodic stack of amorphous Nb₀.₈Ba₀.₂O₁.₆N₀.₄ and 4H-SiC(0001), with two interfaces", "formula": "Ba6Nb24C120H24N14O57Si120", "method": "Quenched from the melt with the learned potential PET-MAD, and partly relaxed in r²SCAN with the channel's inner planes held. The barriers use this stack's line-up, HSE06 edges for the channel, and dielectric-dependent PBE0 edges for the vibrating glass. The channel is two mirrored halves, whose backs are capped with hydrogen and face each other across a gap.", "check_against_measurements": {"summary": "Barriers for holes were compared with 18 photoemission values from three groups, mostly of simple oxides on GaN. A change of insulator within one group's values was 0.63 eV off, against 1.03 eV for predicting no change, but among the metal oxides alone it was hardly better than predicting no change. Barriers for electrons failed the same check (1.6 eV off, no better than no change), and oxynitrides, the interface's own dipole and the other properties are unchecked.", "properties": {"barrier for holes": {"bar": "missed, with an error in a change of 0.63 eV, where 0.5 was allowed and predicting no change gives 1.03", "least_change_taken_as_resolved": "0.65 eV"}}, "failed": {"barrier for electrons": "an error in a change of 1.63 eV, against a bar of 0.50 and 1.60 for predicting no change"}}, "known_limit": "Against 12 measured cases on GaN and SiC, ten of this method's conduction edges were within about 0.8 eV, as often high as low. MgO's was about 3 eV too low, and that of an oxide of Al and Ti 1.5 eV too high. So a change in the barrier for electrons between insulators was no better than predicting none.", "caveats": ["By our own rule, a cell is partly crystallised if its cations' strongest Bragg peak is over half a perfect crystal's. Glassy ones have 0.15 to 0.4 of it, and some lie between.", "The hybrid's gaps of these glasses can miss those of real films by about 2 eV either way. Silica's is 9.9 eV against a measured 8.9 (Afanas'ev and Stesmans, 2000), and MgO's barriers on GaN are 2.3 eV for holes and 0.1 for electrons, against a measured 1.2 and 2.8 (Supardan and colleagues, 2019)."], "quench_ps": 13.8, "partly_crystallised": false, "strongest_bragg_peak_of_the_cations": 0.283, "barriers_ev": {"electrons": -0.613, "holes": 1.665}, "r2scan_gap_at_one_k_point_ev": 1.863, "largest_force_left_ev_angstrom": 0.351, "structure_from_learned_potential": {"lattice_angstrom": [[9.228, 5.328, 0.0], [-9.228, 5.328, 0.0], [0.0, 0.0, 48.546]], "sites_fractional": [["Si", 0.999, 0.502, 0.5633], ["Si", 0.1642, 0.8343, 0.564], ["Si", 0.9982, 0.9998, 0.5635], ["Si", 0.1603, 0.3332, 0.5658], ["Si", 0.329, 0.6667, 0.5646], ["Si", 0.3298, 0.1651, 0.5661], ["Si", 0.5013, 0.5035, 0.5649], ["Si", 0.6658, 0.8326, 0.5649], ["Si", 0.4955, 0.0027, 0.5666], ["Si", 0.6685, 0.3355, 0.5643], ["Si", 0.8322, 0.6672, 0.5639], ["Si", 0.8301, 0.1647, 0.5644], ["C", 0.1651, 0.6684, 0.5508], ["C", 0.3312, 0.001, 0.552], ["C", 0.1664, 0.1684, 0.5522], ["C", 0.332, 0.5005, 0.5523], ["C", 0.4987, 0.836, 0.5532], ["C", 0.4979, 0.333, 0.553], ["C", 0.666, 0.6678, 0.5511], ["C", 0.8305, 0.9995, 0.5514], ["C", 0.6631, 0.1653, 0.5523], ["C", 0.8325, 0.5012, 0.5507], ["C", 0.9989, 0.8329, 0.5506], ["C", 0.9952, 0.3329, 0.5514], ["Si", 0.1663, 0.667, 0.5124], ["Si", 0.333, 0.0003, 0.513], ["Si", 0.1671, 0.1672, 0.5131], ["Si", 0.3331, 0.5, 0.5132], ["Si", 0.4998, 0.8342, 0.5134], ["Si", 0.4992, 0.3331, 0.5133], ["Si", 0.6666, 0.6669, 0.5126], ["Si", 0.8327, 0.9997, 0.5127], ["Si", 0.6657, 0.1661, 0.513], ["Si", 0.8332, 0.5002, 0.5123], ["Si", 0.9999, 0.833, 0.5123], ["Si", 0.9991, 0.333, 0.5127], ["C", 0.1667, 0.5, 0.4998], ["C", 0.3333, 0.8333, 0.4998], ["C", 0.1667, 1.0, 0.4998], ["C", 0.3333, 0.3333, 0.4998], ["C", 0.5, 0.6667, 0.4998], ["C", 0.5, 0.1667, 0.4998], ["C", 0.6667, 0.5, 0.4998], ["C", 0.8333, 0.8333, 0.4998], ["C", 0.6667, 1.0, 0.4998], ["C", 0.8333, 0.3333, 0.4998], ["C", 0.0, 0.6667, 0.4998], ["C", 0.0, 0.1667, 0.4998], ["Si", 0.1667, 0.5, 0.4608], ["Si", 0.3333, 0.8333, 0.4608], ["Si", 0.1667, 1.0, 0.4608], ["Si", 0.3333, 0.3333, 0.4608], ["Si", 0.5, 0.6667, 0.4608], ["Si", 0.5, 0.1667, 0.4608], ["Si", 0.6667, 0.5, 0.4608], ["Si", 0.8333, 0.8333, 0.4608], ["Si", 0.6667, 1.0, 0.4608], ["Si", 0.8333, 0.3333, 0.4608], ["Si", 0.0, 0.6667, 0.4608], ["Si", 0.0, 0.1667, 0.4608], ["C", 0.1667, 0.6667, 0.4478], ["C", 0.3333, 0.0, 0.4478], ["C", 0.1667, 0.1667, 0.4478], ["C", 0.3333, 0.5, 0.4478], ["C", 0.5, 0.8333, 0.4478], ["C", 0.5, 0.3333, 0.4478], ["C", 0.6667, 0.6667, 0.4478], ["C", 0.8333, 0.0, 0.4478], ["C", 0.6667, 0.1667, 0.4478], ["C", 0.8333, 0.5, 0.4478], ["C", 0.0, 0.8333, 0.4478], ["C", 0.0, 0.3333, 0.4478], ["Si", 0.1667, 0.6667, 0.4089], ["Si", 0.3333, 0.0, 0.4089], ["Si", 0.1667, 0.1667, 0.4089], ["Si", 0.3333, 0.5, 0.4089], ["Si", 0.5, 0.8333, 0.4089], ["Si", 0.5, 0.3333, 0.4089], ["Si", 0.6667, 0.6667, 0.4089], ["Si", 0.8333, 0.0, 0.4089], ["Si", 0.6667, 0.1667, 0.4089], ["Si", 0.8333, 0.5, 0.4089], ["Si", 0.0, 0.8333, 0.4089], ["Si", 0.0, 0.3333, 0.4089], ["C", 1.0, 0.5, 0.396], ["C", 0.1667, 0.8333, 0.396], ["C", 0.0, 0.0, 0.396], ["C", 0.1667, 0.3333, 0.396], ["C", 0.3333, 0.6667, 0.396], ["C", 0.3333, 0.1667, 0.396], ["C", 0.5, 0.5, 0.396], ["C", 0.6667, 0.8333, 0.396], ["C", 0.5, 1.0, 0.396], ["C", 0.6667, 0.3333, 0.396], ["C", 0.8333, 0.6667, 0.396], ["C", 0.8333, 0.1667, 0.396], ["Si", 1.0, 0.5, 0.357], ["Si", 0.1667, 0.8333, 0.357], ["Si", 0.0, 0.0, 0.357], ["Si", 0.1667, 0.3333, 0.357], ["Si", 0.3333, 0.6667, 0.357], ["Si", 0.3333, 0.1667, 0.357], ["Si", 0.5, 0.5, 0.357], ["Si", 0.6667, 0.8333, 0.357], ["Si", 0.5, 1.0, 0.357], ["Si", 0.6667, 0.3333, 0.357], ["Si", 0.8333, 0.6667, 0.357], ["Si", 0.8333, 0.1667, 0.357], ["C", 0.1667, 0.6667, 0.344], ["C", 0.3333, 0.0, 0.344], ["C", 0.1667, 0.1667, 0.344], ["C", 0.3333, 0.5, 0.344], ["C", 0.5, 0.8333, 0.344], ["C", 0.5, 0.3333, 0.344], ["C", 0.6667, 0.6667, 0.344], ["C", 0.8333, 0.0, 0.344], ["C", 0.6667, 0.1667, 0.344], ["C", 0.8333, 0.5, 0.344], ["C", 0.0, 0.8333, 0.344], ["C", 0.0, 0.3333, 0.344], ["H", 0.1667, 0.6667, 0.322], ["H", 0.3333, 0.0, 0.322], ["H", 0.1667, 0.1667, 0.322], ["H", 0.3333, 0.5, 0.322], ["H", 0.5, 0.8333, 0.322], ["H", 0.5, 0.3333, 0.322], ["H", 0.6667, 0.6667, 0.322], ["H", 0.8333, 0.0, 0.322], ["H", 0.6667, 0.1667, 0.322], ["H", 0.8333, 0.5, 0.322], ["H", 0.0, 0.8333, 0.322], ["H", 0.0, 0.3333, 0.322], ["Si", 0.0083, 0.5037, 0.9983], ["Si", 0.1669, 0.8364, 0.9997], ["Si", 0.9967, 0.9969, 0.9998], ["Si", 0.1692, 0.337, 0.9982], ["Si", 0.3377, 0.6703, 0.0009], ["Si", 0.3321, 0.1677, 0.0003], ["Si", 0.5035, 0.5033, 0.0009], ["Si", 0.6652, 0.835, 0.9984], ["Si", 0.501, 0.0004, 0.002], ["Si", 0.6671, 0.3303, 0.9992], ["Si", 0.834, 0.665, 0.9988], ["Si", 0.837, 0.1675, 0.9987], ["C", 0.1697, 0.6705, 0.0126], ["C", 0.3338, 0.0021, 0.0131], ["C", 0.1646, 0.1672, 0.0118], ["C", 0.335, 0.5013, 0.013], ["C", 0.5021, 0.835, 0.0137], ["C", 0.5019, 0.3343, 0.0128], ["C", 0.6692, 0.6697, 0.0121], ["C", 0.8328, 0.9995, 0.0126], ["C", 0.6697, 0.1671, 0.0127], ["C", 0.8356, 0.498, 0.0111], ["C", 0.9996, 0.8327, 0.013], ["C", 0.0028, 0.3353, 0.0119], ["Si", 0.1668, 0.6673, 0.0516], ["Si", 0.3329, 0.0002, 0.052], ["Si", 0.1659, 0.1669, 0.0514], ["Si", 0.3332, 0.4999, 0.0519], ["Si", 0.5008, 0.8335, 0.0522], ["Si", 0.5005, 0.3335, 0.0518], ["Si", 0.6675, 0.6679, 0.0514], ["Si", 0.8331, 0.9997, 0.0515], ["Si", 0.6678, 0.1671, 0.0518], ["Si", 0.8339, 0.4995, 0.051], ["Si", 0.9996, 0.8331, 0.0517], ["Si", 0.0006, 0.3337, 0.0512], ["C", 0.1667, 0.5, 0.0647], ["C", 0.3333, 0.8333, 0.0647], ["C", 0.1667, 1.0, 0.0647], ["C", 0.3333, 0.3333, 0.0647], ["C", 0.5, 0.6667, 0.0647], ["C", 0.5, 0.1667, 0.0647], ["C", 0.6667, 0.5, 0.0647], ["C", 0.8333, 0.8333, 0.0647], ["C", 0.6667, 1.0, 0.0647], ["C", 0.8333, 0.3333, 0.0647], ["C", 0.0, 0.6667, 0.0647], ["C", 0.0, 0.1667, 0.0647], ["Si", 0.1667, 0.5, 0.1037], ["Si", 0.3333, 0.8333, 0.1037], ["Si", 0.1667, 1.0, 0.1037], ["Si", 0.3333, 0.3333, 0.1037], ["Si", 0.5, 0.6667, 0.1037], ["Si", 0.5, 0.1667, 0.1037], ["Si", 0.6667, 0.5, 0.1037], ["Si", 0.8333, 0.8333, 0.1037], ["Si", 0.6667, 1.0, 0.1037], ["Si", 0.8333, 0.3333, 0.1037], ["Si", 0.0, 0.6667, 0.1037], ["Si", 0.0, 0.1667, 0.1037], ["C", 0.1667, 0.6667, 0.1167], ["C", 0.3333, 0.0, 0.1167], ["C", 0.1667, 0.1667, 0.1167], ["C", 0.3333, 0.5, 0.1167], ["C", 0.5, 0.8333, 0.1167], ["C", 0.5, 0.3333, 0.1167], ["C", 0.6667, 0.6667, 0.1167], ["C", 0.8333, 0.0, 0.1167], ["C", 0.6667, 0.1667, 0.1167], ["C", 0.8333, 0.5, 0.1167], ["C", 0.0, 0.8333, 0.1167], ["C", 0.0, 0.3333, 0.1167], ["Si", 0.1667, 0.6667, 0.1556], ["Si", 0.3333, 0.0, 0.1556], ["Si", 0.1667, 0.1667, 0.1556], ["Si", 0.3333, 0.5, 0.1556], ["Si", 0.5, 0.8333, 0.1556], ["Si", 0.5, 0.3333, 0.1556], ["Si", 0.6667, 0.6667, 0.1556], ["Si", 0.8333, 0.0, 0.1556], ["Si", 0.6667, 0.1667, 0.1556], ["Si", 0.8333, 0.5, 0.1556], ["Si", 0.0, 0.8333, 0.1556], ["Si", 0.0, 0.3333, 0.1556], ["C", 1.0, 0.5, 0.1685], ["C", 0.1667, 0.8333, 0.1685], ["C", 0.0, 0.0, 0.1685], ["C", 0.1667, 0.3333, 0.1685], ["C", 0.3333, 0.6667, 0.1685], ["C", 0.3333, 0.1667, 0.1685], ["C", 0.5, 0.5, 0.1685], ["C", 0.6667, 0.8333, 0.1685], ["C", 0.5, 1.0, 0.1685], ["C", 0.6667, 0.3333, 0.1685], ["C", 0.8333, 0.6667, 0.1685], ["C", 0.8333, 0.1667, 0.1685], ["Si", 1.0, 0.5, 0.2075], ["Si", 0.1667, 0.8333, 0.2075], ["Si", 0.0, 0.0, 0.2075], ["Si", 0.1667, 0.3333, 0.2075], ["Si", 0.3333, 0.6667, 0.2075], ["Si", 0.3333, 0.1667, 0.2075], ["Si", 0.5, 0.5, 0.2075], ["Si", 0.6667, 0.8333, 0.2075], ["Si", 0.5, 1.0, 0.2075], ["Si", 0.6667, 0.3333, 0.2075], ["Si", 0.8333, 0.6667, 0.2075], ["Si", 0.8333, 0.1667, 0.2075], ["C", 0.1667, 0.6667, 0.2205], ["C", 0.3333, 0.0, 0.2205], ["C", 0.1667, 0.1667, 0.2205], ["C", 0.3333, 0.5, 0.2205], ["C", 0.5, 0.8333, 0.2205], ["C", 0.5, 0.3333, 0.2205], ["C", 0.6667, 0.6667, 0.2205], ["C", 0.8333, 0.0, 0.2205], ["C", 0.6667, 0.1667, 0.2205], ["C", 0.8333, 0.5, 0.2205], ["C", 0.0, 0.8333, 0.2205], ["C", 0.0, 0.3333, 0.2205], ["H", 0.1667, 0.6667, 0.2425], ["H", 0.3333, 0.0, 0.2425], ["H", 0.1667, 0.1667, 0.2425], ["H", 0.3333, 0.5, 0.2425], ["H", 0.5, 0.8333, 0.2425], ["H", 0.5, 0.3333, 0.2425], ["H", 0.6667, 0.6667, 0.2425], ["H", 0.8333, 0.0, 0.2425], ["H", 0.6667, 0.1667, 0.2425], ["H", 0.8333, 0.5, 0.2425], ["H", 0.0, 0.8333, 0.2425], ["H", 0.0, 0.3333, 0.2425], ["Nb", 0.4807, 0.1739, 0.9438], ["O", 0.4036, 0.4285, 0.7539], ["O", 0.4377, 0.0095, 0.9187], ["O", 0.6595, 0.9658, 0.9173], ["O", 0.304, 0.8387, 0.6434], ["Nb", 0.2479, 0.8478, 0.9029], ["Nb", 0.4926, 0.8751, 0.7669], ["O", 0.6755, 0.7491, 0.7102], ["O", 0.0423, 0.5155, 0.965], ["O", 0.3708, 0.914, 0.7442], ["N", 0.5454, 0.4483, 0.7038], ["O", 0.3307, 0.1529, 0.6006], ["O", 0.5085, 0.6469, 0.649], ["Nb", 0.8203, 0.4938, 0.6246], ["O", 0.5242, 0.7248, 0.755], ["N", 0.3214, 0.7272, 0.9188], ["Nb", 0.2488, 0.2188, 0.7662], ["N", 0.9944, 0.655, 0.6417], ["Nb", 0.4957, 0.8594, 0.9409], ["O", 0.164, 0.8365, 0.5987], ["Nb", 0.8284, 0.0066, 0.9421], ["O", 0.7365, 0.048, 0.6592], ["O", 0.9561, 0.1283, 0.9084], ["O", 0.1569, 0.9914, 0.646], ["O", 0.351, 0.6822, 0.9673], ["Ba", 0.1206, 0.5036, 0.7698], ["O", 0.8744, 0.328, 0.789], ["O", 0.0513, 0.7198, 0.9138], ["O", 0.0279, 0.1698, 0.649], ["O", 0.3282, 0.4803, 0.9169], ["Nb", 0.4253, 0.25, 0.6962], ["Nb", 0.6478, 0.6764, 0.6256], ["O", 0.5052, 0.5034, 0.9666], ["O", 0.6708, 0.9985, 0.7297], ["O", 0.2056, 0.7608, 0.7004], ["O", 0.6825, 0.5156, 0.6446], ["N", 0.8438, 0.1537, 0.9635], ["O", 0.8608, 0.348, 0.6435], ["Nb", 0.9859, 0.8001, 0.9432], ["Nb", 0.1807, 0.5242, 0.9371], ["O", 0.4776, 0.3046, 0.9193], ["Nb", 0.0724, 0.1442, 0.833], ["O", 0.6607, 0.8157, 0.5987], ["Nb", 0.3609, 0.3767, 0.9428], ["Nb", 0.9854, 0.8437, 0.6218], ["O", 0.0478, 0.707, 0.7458], ["O", 0.0041, 0.5188, 0.5973], ["O", 0.988, 0.2702, 0.8372], ["Nb", 0.0453, 0.033, 0.8906], ["O", 0.6387, 0.0257, 0.788], ["Nb", 0.4878, 0.5673, 0.7261], ["Ba", 0.8268, 0.2566, 0.8895], ["N", 0.8415, 0.6632, 0.9635], ["Nb", 0.0753, 0.0605, 0.6778], ["N", 0.9898, 0.9755, 0.5979], ["Nb", 0.8128, 0.179, 0.8128], ["Ba", 0.8492, 0.6483, 0.6912], ["Nb", 0.8681, 0.1804, 0.636], ["O", 0.3361, 0.5731, 0.708], ["Ba", 0.4061, 0.0136, 0.8274], ["O", 0.819, 0.1488, 0.5982], ["O", 0.9804, 0.978, 0.9654], ["O", 0.3722, 0.1614, 0.7293], ["O", 0.4472, 0.159, 0.658], ["N", 0.3359, 0.177, 0.9643], ["O", 0.0816, 0.9192, 0.7031], ["O", 0.8939, 0.0485, 0.8079], ["N", 0.22, 0.1883, 0.807], ["N", 0.6513, 0.8453, 0.9628], ["Nb", 0.6885, 0.9291, 0.6971], ["O", 0.5166, 0.5199, 0.5987], ["O", 0.6479, 0.3016, 0.9652], ["O", 0.6908, 0.3499, 0.5975], ["O", 0.2702, 0.8549, 0.8664], ["O", 0.1458, 0.9994, 0.7591], ["O", 0.1873, 0.0055, 0.9078], ["O", 0.6835, 0.1692, 0.8396], ["O", 0.8304, 0.8143, 0.6475], ["Nb", 0.3196, 0.71, 0.6817], ["N", 0.8337, 0.6632, 0.5994], ["O", 0.4788, 0.0149, 0.6007], ["O", 0.1598, 0.8486, 0.9659], ["O", 0.9811, 0.9574, 0.8547], ["N", 0.4998, 0.8631, 0.6831], ["O", 0.1689, 0.2043, 0.8686], ["O", 0.3546, 0.7869, 0.7931], ["O", 0.3056, 0.6655, 0.5977], ["O", 0.8972, 0.8714, 0.9165], ["Ba", 0.3059, 0.3729, 0.6356], ["O", 0.0541, 0.4489, 0.9101], ["O", 0.1429, 0.3316, 0.5982], ["Nb", 0.1625, 0.6563, 0.6248], ["Nb", 0.3551, 0.0307, 0.6288], ["N", 0.243, 0.2283, 0.6866], ["O", 0.4916, 0.9988, 0.9677], ["O", 0.2049, 0.5592, 0.6521], ["Ba", 0.8824, 0.9772, 0.7572], ["Nb", 0.1811, 0.8823, 0.7338], ["N", 0.1049, 0.2456, 0.757], ["O", 0.9094, 0.0317, 0.6977], ["N", 0.1948, 0.3603, 0.9625]]}, "structure_after_r2scan": {"lattice_angstrom": [[9.228, 5.328, 0.0], [-9.228, 5.328, 0.0], [0.0, 0.0, 48.546]], "sites_fractional": [["Si", 0.9988, 0.5, 0.5633], ["Si", 0.1654, 0.8331, 0.5639], ["Si", 0.9986, 0.9988, 0.5639], ["Si", 0.1601, 0.3309, 0.5663], ["Si", 0.329, 0.6647, 0.5644], ["Si", 0.3307, 0.1641, 0.5654], ["Si", 0.5013, 0.5024, 0.5651], ["Si", 0.6662, 0.8311, 0.5648], ["Si", 0.4967, 0.0001, 0.5653], ["Si", 0.6688, 0.3342, 0.5643], ["Si", 0.832, 0.6652, 0.564], ["Si", 0.8307, 0.1631, 0.5646], ["C", 0.1652, 0.667, 0.551], ["C", 0.3318, 0.9994, 0.5517], ["C", 0.1664, 0.1671, 0.5523], ["C", 0.3315, 0.4983, 0.5527], ["C", 0.4989, 0.8335, 0.553], ["C", 0.4988, 0.3326, 0.553], ["C", 0.666, 0.6663, 0.5512], ["C", 0.8311, 0.9982, 0.5516], ["C", 0.6643, 0.1646, 0.5523], ["C", 0.8327, 0.4998, 0.5508], ["C", 0.9994, 0.8317, 0.551], ["C", 0.9959, 0.3315, 0.5518], ["Si", 0.1662, 0.6668, 0.5124], ["Si", 0.3329, 0.9999, 0.5127], ["Si", 0.167, 0.167, 0.5131], ["Si", 0.3329, 0.4994, 0.5133], ["Si", 0.4999, 0.8335, 0.5132], ["Si", 0.4994, 0.3331, 0.5132], ["Si", 0.6665, 0.6666, 0.5126], ["Si", 0.8328, 0.9995, 0.5127], ["Si", 0.6662, 0.1661, 0.5129], ["Si", 0.8333, 0.5001, 0.5123], ["Si", 0.9999, 0.8327, 0.5124], ["Si", 0.9991, 0.3327, 0.5128], ["C", 0.1667, 0.5, 0.4998], ["C", 0.3333, 0.8333, 0.4998], ["C", 0.1667, 1.0, 0.4998], ["C", 0.3333, 0.3333, 0.4998], ["C", 0.5, 0.6667, 0.4998], ["C", 0.5, 0.1667, 0.4998], ["C", 0.6667, 0.5, 0.4998], ["C", 0.8333, 0.8333, 0.4998], ["C", 0.6667, 1.0, 0.4998], ["C", 0.8333, 0.3333, 0.4998], ["C", 0.0, 0.6667, 0.4998], ["C", 0.0, 0.1667, 0.4998], ["Si", 0.1667, 0.5, 0.4608], ["Si", 0.3333, 0.8333, 0.4608], ["Si", 0.1667, 1.0, 0.4608], ["Si", 0.3333, 0.3333, 0.4608], ["Si", 0.5, 0.6667, 0.4608], ["Si", 0.5, 0.1667, 0.4608], ["Si", 0.6667, 0.5, 0.4608], ["Si", 0.8333, 0.8333, 0.4608], ["Si", 0.6667, 1.0, 0.4608], ["Si", 0.8333, 0.3333, 0.4608], ["Si", 0.0, 0.6667, 0.4608], ["Si", 0.0, 0.1667, 0.4608], ["C", 0.1667, 0.6667, 0.4478], ["C", 0.3333, 0.0, 0.4478], ["C", 0.1667, 0.1667, 0.4478], ["C", 0.3333, 0.5, 0.4478], ["C", 0.5, 0.8333, 0.4478], ["C", 0.5, 0.3333, 0.4478], ["C", 0.6667, 0.6667, 0.4478], ["C", 0.8333, 0.0, 0.4478], ["C", 0.6667, 0.1667, 0.4478], ["C", 0.8333, 0.5, 0.4478], ["C", 0.0, 0.8333, 0.4478], ["C", 0.0, 0.3333, 0.4478], ["Si", 0.1667, 0.6667, 0.4089], ["Si", 0.3333, 0.0, 0.4089], ["Si", 0.1667, 0.1667, 0.4089], ["Si", 0.3333, 0.5, 0.4089], ["Si", 0.5, 0.8333, 0.4089], ["Si", 0.5, 0.3333, 0.4089], ["Si", 0.6667, 0.6667, 0.4089], ["Si", 0.8333, 0.0, 0.4089], ["Si", 0.6667, 0.1667, 0.4089], ["Si", 0.8333, 0.5, 0.4089], ["Si", 0.0, 0.8333, 0.4089], ["Si", 0.0, 0.3333, 0.4089], ["C", 1.0, 0.5, 0.396], ["C", 0.1667, 0.8333, 0.396], ["C", 0.0, 0.0, 0.396], ["C", 0.1667, 0.3333, 0.396], ["C", 0.3333, 0.6667, 0.396], ["C", 0.3333, 0.1667, 0.396], ["C", 0.5, 0.5, 0.396], ["C", 0.6667, 0.8333, 0.396], ["C", 0.5, 1.0, 0.396], ["C", 0.6667, 0.3333, 0.396], ["C", 0.8333, 0.6667, 0.396], ["C", 0.8333, 0.1667, 0.396], ["Si", 1.0, 0.5, 0.357], ["Si", 0.1667, 0.8333, 0.357], ["Si", 0.0, 0.0, 0.357], ["Si", 0.1667, 0.3333, 0.357], ["Si", 0.3333, 0.6667, 0.357], ["Si", 0.3333, 0.1667, 0.357], ["Si", 0.5, 0.5, 0.357], ["Si", 0.6667, 0.8333, 0.357], ["Si", 0.5, 1.0, 0.357], ["Si", 0.6667, 0.3333, 0.357], ["Si", 0.8333, 0.6667, 0.357], ["Si", 0.8333, 0.1667, 0.357], ["C", 0.1667, 0.6667, 0.344], ["C", 0.3333, 0.0, 0.344], ["C", 0.1667, 0.1667, 0.344], ["C", 0.3333, 0.5, 0.344], ["C", 0.5, 0.8333, 0.344], ["C", 0.5, 0.3333, 0.344], ["C", 0.6667, 0.6667, 0.344], ["C", 0.8333, 0.0, 0.344], ["C", 0.6667, 0.1667, 0.344], ["C", 0.8333, 0.5, 0.344], ["C", 0.0, 0.8333, 0.344], ["C", 0.0, 0.3333, 0.344], ["H", 0.1667, 0.6667, 0.322], ["H", 0.3333, 0.0, 0.322], ["H", 0.1667, 0.1667, 0.322], ["H", 0.3333, 0.5, 0.322], ["H", 0.5, 0.8333, 0.322], ["H", 0.5, 0.3333, 0.322], ["H", 0.6667, 0.6667, 0.322], ["H", 0.8333, 0.0, 0.322], ["H", 0.6667, 0.1667, 0.322], ["H", 0.8333, 0.5, 0.322], ["H", 0.0, 0.8333, 0.322], ["H", 0.0, 0.3333, 0.322], ["Si", 0.008, 0.5032, 0.9988], ["Si", 0.166, 0.836, 0.0], ["Si", 0.996, 0.9966, 0.9999], ["Si", 0.1693, 0.3368, 0.9985], ["Si", 0.3371, 0.6707, 0.0011], ["Si", 0.3328, 0.1678, 0.0004], ["Si", 0.5022, 0.5025, 0.001], ["Si", 0.6641, 0.8347, 0.9986], ["Si", 0.5005, 0.0005, 0.002], ["Si", 0.6667, 0.3303, 0.9998], ["Si", 0.8334, 0.6645, 0.999], ["Si", 0.8368, 0.1676, 0.9993], ["C", 0.1691, 0.6706, 0.0129], ["C", 0.3333, 0.0017, 0.0131], ["C", 0.1646, 0.1664, 0.0117], ["C", 0.3349, 0.5017, 0.0131], ["C", 0.5014, 0.8353, 0.0138], ["C", 0.5015, 0.3344, 0.013], ["C", 0.6685, 0.669, 0.0121], ["C", 0.8325, 0.9992, 0.0128], ["C", 0.6691, 0.1668, 0.013], ["C", 0.8356, 0.4981, 0.0113], ["C", 0.9988, 0.8326, 0.0132], ["C", 0.0027, 0.3352, 0.0122], ["Si", 0.1668, 0.6674, 0.0517], ["Si", 0.3329, 0.0001, 0.052], ["Si", 0.1658, 0.1666, 0.0513], ["Si", 0.3332, 0.5, 0.0518], ["Si", 0.5006, 0.8336, 0.0522], ["Si", 0.5003, 0.3334, 0.0518], ["Si", 0.6673, 0.6677, 0.0514], ["Si", 0.8328, 0.9994, 0.0516], ["Si", 0.6676, 0.1668, 0.0519], ["Si", 0.8338, 0.4994, 0.0511], ["Si", 0.9994, 0.833, 0.0518], ["Si", 0.0006, 0.3336, 0.0513], ["C", 0.1667, 0.5, 0.0647], ["C", 0.3333, 0.8333, 0.0647], ["C", 0.1667, 1.0, 0.0647], ["C", 0.3333, 0.3333, 0.0647], ["C", 0.5, 0.6667, 0.0647], ["C", 0.5, 0.1667, 0.0647], ["C", 0.6667, 0.5, 0.0647], ["C", 0.8333, 0.8333, 0.0647], ["C", 0.6667, 1.0, 0.0647], ["C", 0.8333, 0.3333, 0.0647], ["C", 0.0, 0.6667, 0.0647], ["C", 0.0, 0.1667, 0.0647], ["Si", 0.1667, 0.5, 0.1037], ["Si", 0.3333, 0.8333, 0.1037], ["Si", 0.1667, 1.0, 0.1037], ["Si", 0.3333, 0.3333, 0.1037], ["Si", 0.5, 0.6667, 0.1037], ["Si", 0.5, 0.1667, 0.1037], ["Si", 0.6667, 0.5, 0.1037], ["Si", 0.8333, 0.8333, 0.1037], ["Si", 0.6667, 1.0, 0.1037], ["Si", 0.8333, 0.3333, 0.1037], ["Si", 0.0, 0.6667, 0.1037], ["Si", 0.0, 0.1667, 0.1037], ["C", 0.1667, 0.6667, 0.1167], ["C", 0.3333, 0.0, 0.1167], ["C", 0.1667, 0.1667, 0.1167], ["C", 0.3333, 0.5, 0.1167], ["C", 0.5, 0.8333, 0.1167], ["C", 0.5, 0.3333, 0.1167], ["C", 0.6667, 0.6667, 0.1167], ["C", 0.8333, 0.0, 0.1167], ["C", 0.6667, 0.1667, 0.1167], ["C", 0.8333, 0.5, 0.1167], ["C", 0.0, 0.8333, 0.1167], ["C", 0.0, 0.3333, 0.1167], ["Si", 0.1667, 0.6667, 0.1556], ["Si", 0.3333, 0.0, 0.1556], ["Si", 0.1667, 0.1667, 0.1556], ["Si", 0.3333, 0.5, 0.1556], ["Si", 0.5, 0.8333, 0.1556], ["Si", 0.5, 0.3333, 0.1556], ["Si", 0.6667, 0.6667, 0.1556], ["Si", 0.8333, 0.0, 0.1556], ["Si", 0.6667, 0.1667, 0.1556], ["Si", 0.8333, 0.5, 0.1556], ["Si", 0.0, 0.8333, 0.1556], ["Si", 0.0, 0.3333, 0.1556], ["C", 1.0, 0.5, 0.1685], ["C", 0.1667, 0.8333, 0.1685], ["C", 0.0, 0.0, 0.1685], ["C", 0.1667, 0.3333, 0.1685], ["C", 0.3333, 0.6667, 0.1685], ["C", 0.3333, 0.1667, 0.1685], ["C", 0.5, 0.5, 0.1685], ["C", 0.6667, 0.8333, 0.1685], ["C", 0.5, 1.0, 0.1685], ["C", 0.6667, 0.3333, 0.1685], ["C", 0.8333, 0.6667, 0.1685], ["C", 0.8333, 0.1667, 0.1685], ["Si", 1.0, 0.5, 0.2075], ["Si", 0.1667, 0.8333, 0.2075], ["Si", 0.0, 0.0, 0.2075], ["Si", 0.1667, 0.3333, 0.2075], ["Si", 0.3333, 0.6667, 0.2075], ["Si", 0.3333, 0.1667, 0.2075], ["Si", 0.5, 0.5, 0.2075], ["Si", 0.6667, 0.8333, 0.2075], ["Si", 0.5, 1.0, 0.2075], ["Si", 0.6667, 0.3333, 0.2075], ["Si", 0.8333, 0.6667, 0.2075], ["Si", 0.8333, 0.1667, 0.2075], ["C", 0.1667, 0.6667, 0.2205], ["C", 0.3333, 0.0, 0.2205], ["C", 0.1667, 0.1667, 0.2205], ["C", 0.3333, 0.5, 0.2205], ["C", 0.5, 0.8333, 0.2205], ["C", 0.5, 0.3333, 0.2205], ["C", 0.6667, 0.6667, 0.2205], ["C", 0.8333, 0.0, 0.2205], ["C", 0.6667, 0.1667, 0.2205], ["C", 0.8333, 0.5, 0.2205], ["C", 0.0, 0.8333, 0.2205], ["C", 0.0, 0.3333, 0.2205], ["H", 0.1667, 0.6667, 0.2425], ["H", 0.3333, 0.0, 0.2425], ["H", 0.1667, 0.1667, 0.2425], ["H", 0.3333, 0.5, 0.2425], ["H", 0.5, 0.8333, 0.2425], ["H", 0.5, 0.3333, 0.2425], ["H", 0.6667, 0.6667, 0.2425], ["H", 0.8333, 0.0, 0.2425], ["H", 0.6667, 0.1667, 0.2425], ["H", 0.8333, 0.5, 0.2425], ["H", 0.0, 0.8333, 0.2425], ["H", 0.0, 0.3333, 0.2425], ["Nb", 0.4866, 0.1789, 0.9435], ["O", 0.3794, 0.396, 0.7516], ["O", 0.4296, 0.0088, 0.9189], ["O", 0.6578, 0.9677, 0.9175], ["O", 0.3129, 0.8312, 0.6435], ["Nb", 0.252, 0.8497, 0.9015], ["Nb", 0.4939, 0.8177, 0.7658], ["O", 0.6817, 0.7285, 0.705], ["O", 0.0436, 0.5151, 0.9656], ["O", 0.3676, 0.8622, 0.7461], ["N", 0.568, 0.424, 0.7069], ["O", 0.3319, 0.1489, 0.5999], ["O", 0.5093, 0.6597, 0.6489], ["Nb", 0.8196, 0.49, 0.6245], ["O", 0.5637, 0.6896, 0.7536], ["N", 0.3227, 0.7301, 0.9186], ["Nb", 0.2432, 0.2021, 0.7693], ["N", 0.9952, 0.6493, 0.6418], ["Nb", 0.4971, 0.8607, 0.9408], ["O", 0.1685, 0.8367, 0.5991], ["Nb", 0.8297, 0.0137, 0.9417], ["O", 0.7567, 0.0453, 0.6591], ["O", 0.9547, 0.1254, 0.9088], ["O", 0.1628, 0.9879, 0.6451], ["O", 0.3496, 0.6832, 0.9674], ["Ba", 0.1003, 0.4601, 0.773], ["O", 0.8324, 0.2827, 0.7806], ["O", 0.0562, 0.7315, 0.913], ["O", 0.0437, 0.1744, 0.6513], ["O", 0.3286, 0.4814, 0.9173], ["Nb", 0.4466, 0.2303, 0.6915], ["Nb", 0.6488, 0.6772, 0.6256], ["O", 0.5029, 0.501, 0.9668], ["O", 0.6939, 0.9641, 0.7324], ["O", 0.218, 0.7347, 0.6998], ["O", 0.6813, 0.5124, 0.6447], ["N", 0.8443, 0.1543, 0.9641], ["O", 0.8603, 0.3401, 0.6435], ["Nb", 0.9856, 0.8018, 0.9436], ["Nb", 0.1843, 0.5273, 0.9381], ["O", 0.4805, 0.3087, 0.9193], ["Nb", 0.0579, 0.115, 0.8281], ["O", 0.6635, 0.8152, 0.5989], ["Nb", 0.3596, 0.3741, 0.9426], ["Nb", 0.9852, 0.8409, 0.6213], ["O", 0.0466, 0.7235, 0.7437], ["O", 0.0026, 0.5146, 0.5975], ["O", 0.989, 0.2607, 0.8245], ["Nb", 0.0329, 0.0206, 0.8884], ["O", 0.6092, 0.9723, 0.7892], ["Nb", 0.4946, 0.5375, 0.7242], ["Ba", 0.8952, 0.279, 0.8776], ["N", 0.8431, 0.6656, 0.9637], ["Nb", 0.0916, 0.0581, 0.6776], ["N", 0.9911, 0.9756, 0.5985], ["Nb", 0.797, 0.1455, 0.8058], ["Ba", 0.8623, 0.6353, 0.6917], ["Nb", 0.8816, 0.18, 0.6357], ["O", 0.3653, 0.5657, 0.7026], ["Ba", 0.4099, 0.0171, 0.8265], ["O", 0.8207, 0.1457, 0.5985], ["O", 0.9774, 0.9766, 0.9654], ["O", 0.4085, 0.0889, 0.7151], ["O", 0.4624, 0.1588, 0.6533], ["N", 0.3403, 0.1778, 0.9645], ["O", 0.0981, 0.9043, 0.699], ["O", 0.877, 0.0062, 0.8061], ["N", 0.2297, 0.1487, 0.8093], ["N", 0.6502, 0.8462, 0.963], ["Nb", 0.7051, 0.9148, 0.6972], ["O", 0.5176, 0.5196, 0.5991], ["O", 0.6498, 0.3044, 0.9659], ["O", 0.6898, 0.3476, 0.5977], ["O", 0.2796, 0.8531, 0.8649], ["O", 0.1945, 0.0181, 0.7522], ["O", 0.1911, 0.018, 0.9024], ["O", 0.6903, 0.1559, 0.8346], ["O", 0.8317, 0.8111, 0.6471], ["Nb", 0.3502, 0.7143, 0.6783], ["N", 0.8337, 0.6611, 0.5998], ["O", 0.4805, 0.0072, 0.5997], ["O", 0.1568, 0.8486, 0.9662], ["O", 0.9822, 0.9393, 0.8522], ["N", 0.5167, 0.8761, 0.6865], ["O", 0.1135, 0.1984, 0.8646], ["O", 0.353, 0.6956, 0.7884], ["O", 0.307, 0.6624, 0.5977], ["O", 0.8983, 0.8719, 0.9152], ["Ba", 0.3117, 0.3725, 0.6359], ["O", 0.0579, 0.4587, 0.9109], ["O", 0.1413, 0.325, 0.599], ["Nb", 0.1637, 0.6483, 0.6247], ["Nb", 0.3556, 0.0215, 0.6261], ["N", 0.2633, 0.2183, 0.689], ["O", 0.4925, 0.0008, 0.9676], ["O", 0.2036, 0.5486, 0.6509], ["Ba", 0.8961, 0.9155, 0.7561], ["Nb", 0.2066, 0.8711, 0.7286], ["N", 0.0807, 0.2036, 0.7653], ["O", 0.9261, 0.0188, 0.699], ["N", 0.1955, 0.3589, 0.963]]}, "definitions": "The barrier for holes is the channel's valence edge less the insulator's, and that for electrons is the insulator's conduction edge less the channel's. By our own rule, the glass's valence edge passes over one filled level for every 20 anions, which in oxides usually puts it 0.2 to 0.7 eV under the highest, and with nitrogen can put it further. Its conduction edge passes over up to as many empty levels that are spread over fewer than ten atoms.", "run_times": ["r²SCAN and HSE06 on the channel's crystal (8 atoms): 8 s on 16 vCPUs (Intel Xeon).", "melt, quench and vibrations of the glass with PET-MAD, 6 runs (105 atoms): 2,653 to 2,904 s each on 4 vCPUs (AMD EPYC).", "r²SCAN relaxation of the glass in the DFT code, 6 runs (105 atoms): 193 to 1,558 s each on 16 vCPUs (AMD EPYC, Intel Xeon).", "levels of the glass in the DFT code, once with HSE06 and twice with dielectric-dependent PBE0, 6 runs (105 atoms): 345 to 548 s each on 16 vCPUs (AMD EPYC, Intel Xeon).", "melt and quench of the insulator on the channel with PET-MAD, 10 runs (269 atoms): 1,257 to 3,657 s each on 16 vCPUs (AMD EPYC).", "r²SCAN relaxation of the stack in the DFT code, 10 runs (365 atoms): 200 to 943 s each on 16 vCPUs (AMD EPYC, Intel Xeon)."]}